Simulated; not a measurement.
{"formula": "CuP3O8", "space_group": "C2/m", "property": "infrared spectrum", "method": {"name": "r²SCAN, from the harmonic vibrations at Γ and the Born charges", "program": "dft", "known_error": "In our tests of r²SCAN on 200 measured infrared and Raman lines of 41 crystals, half of the frequencies were within 1.6% and nine in ten within 7%, soft ones worst, but no intensity was compared with a measurement."}, "notes": ["By symmetry, the optical modes are 9Ag + 6Bg, seen in Raman spectra alone; and 7Au + 11Bu, seen in infrared spectra alone.", "Only a few kinds of bond are examined in naming a mode's motion, so it may also stretch others.", "The lines are at their harmonic, transverse frequencies, and a negative one is imaginary. Stability away from Γ wasn't calculated. Intensities are areas, averaged over directions and for a mole of the formula as it's written. A relative one has the largest as 100, and is null where symmetry forbids the line. Brackets give the direction of the field that is absorbed. Only the main shares of the kinetic energy are given.", "The remaining notes are on the crystal's structure and ground state.", "r²SCAN binds monovalent Cu in oxides too weakly against divalent Cu and the metal, by about 0.1 eV for each Cu atom in our test against measurement. So it makes Cu₂O unstable against CuO and Cu, though the real one is stable.", "r²SCAN puts Cu's and Ag's filled d levels too high, so such a compound's gap is typically 0.8 to 1.5 eV too narrow, and can close."], "caution": "Some of these results are doubtful; see the notes after them.", "values": {"infrared_active_lines": 18, "strongest_line_cm-1": null, "as_calculated_for_the_unstable_structure": {"strongest_line_cm-1": 968, "its_intensity_km_per_mol": 1848, "total_intensity_km_per_mol": 10528, "highest_polar_longitudinal_frequency_cm-1": 1333, "lines": [{"frequency_cm-1": -60, "symmetry": "Bg", "relative_intensity": null, "raman_active": true, "kinetic_energy": "O 99%"}, {"frequency_cm-1": 91, "symmetry": "Au (∥ b)", "relative_intensity": 0, "raman_active": false, "kinetic_energy": "Cu 77%"}, {"frequency_cm-1": 97, "symmetry": "Bu (⊥ b)", "relative_intensity": 0, "raman_active": false, "kinetic_energy": "Cu 76%"}, {"frequency_cm-1": 188, "symmetry": "Bg", "relative_intensity": null, "raman_active": true, "kinetic_energy": "O 83%, P 17%"}, {"frequency_cm-1": 204, "symmetry": "Ag", "relative_intensity": null, "raman_active": true, "kinetic_energy": "O 81%, P 19%"}, {"frequency_cm-1": 212, "symmetry": "Bu (⊥ b)", "relative_intensity": 3, "raman_active": false, "kinetic_energy": "O 57%, Cu 35%"}, {"frequency_cm-1": 219, "symmetry": "Au (∥ b)", "relative_intensity": 2, "raman_active": false, "kinetic_energy": "O 97%"}, {"frequency_cm-1": 307, "symmetry": "Bg", "relative_intensity": null, "raman_active": true, "kinetic_energy": "O 92%"}, {"frequency_cm-1": 312, "symmetry": "Au (∥ b)", "relative_intensity": 0, "raman_active": false, "kinetic_energy": "O 99%"}, {"frequency_cm-1": 319, "symmetry": "Ag", "relative_intensity": null, "raman_active": true, "kinetic_energy": "O 78%, P 22%"}, {"frequency_cm-1": 363, "symmetry": "Bu (⊥ b)", "relative_intensity": 2, "raman_active": false, "kinetic_energy": "O 65%, Cu 25%"}, {"frequency_cm-1": 434, "symmetry": "Au (∥ b)", "relative_intensity": 82, "raman_active": false, "kinetic_energy": "O 57%, P 43%"}, {"frequency_cm-1": 456, "symmetry": "Bu (⊥ b)", "relative_intensity": 19, "raman_active": false, "kinetic_energy": "O 72%, P 25%"}, {"frequency_cm-1": 472, "symmetry": "Ag", "relative_intensity": null, "raman_active": true, "kinetic_energy": "O 73%, P 27%"}, {"frequency_cm-1": 509, "symmetry": "Bu (⊥ b)", "relative_intensity": 68, "raman_active": false, "kinetic_energy": "O 62%, P 33%"}, {"frequency_cm-1": 513, "symmetry": "Au (∥ b)", "relative_intensity": 6, "raman_active": false, "kinetic_energy": "O 91%"}, {"frequency_cm-1": 520, "symmetry": "Ag", "relative_intensity": null, "raman_active": true, "kinetic_energy": "O 95%"}, {"frequency_cm-1": 530, "symmetry": "Bg", "relative_intensity": null, "raman_active": true, "kinetic_energy": "O 79%, P 21%"}, {"frequency_cm-1": 548, "symmetry": "Ag", "relative_intensity": null, "raman_active": true, "kinetic_energy": "O 61%, P 39%"}, {"frequency_cm-1": 574, "symmetry": "Bu (⊥ b)", "relative_intensity": 2, "raman_active": false, "kinetic_energy": "P 47%, O 42%"}, {"frequency_cm-1": 585, "symmetry": "Bg", "relative_intensity": null, "raman_active": true, "kinetic_energy": "O 79%, P 21%"}, {"frequency_cm-1": 661, "symmetry": "Bu (⊥ b)", "relative_intensity": 28, "raman_active": false, "kinetic_energy": "P 82%, O 18%", "motion": "stretches P–O"}, {"frequency_cm-1": 662, "symmetry": "Au (∥ b)", "relative_intensity": 18, "raman_active": false, "kinetic_energy": "P 63%, O 37%", "motion": "stretches P–O"}, {"frequency_cm-1": 685, "symmetry": "Ag", "relative_intensity": null, "raman_active": true, "kinetic_energy": "O 82%, P 18%"}, {"frequency_cm-1": 741, "symmetry": "Bu (⊥ b)", "relative_intensity": 30, "raman_active": false, "kinetic_energy": "P 52%, O 47%", "motion": "stretches P–O"}, {"frequency_cm-1": 906, "symmetry": "Bg", "relative_intensity": null, "raman_active": true, "kinetic_energy": "O 67%, P 33%", "motion": "stretches P–O"}, {"frequency_cm-1": 951, "symmetry": "Ag", "relative_intensity": null, "raman_active": true, "kinetic_energy": "O 70%, P 30%", "motion": "stretches P–O"}, {"frequency_cm-1": 968, "symmetry": "Au (∥ b)", "relative_intensity": 100, "raman_active": false, "kinetic_energy": "O 62%, P 38%", "motion": "stretches P–O"}, {"frequency_cm-1": 1021, "symmetry": "Bu (⊥ b)", "relative_intensity": 83, "raman_active": false, "kinetic_energy": "O 77%, P 23%", "motion": "stretches P–O"}, {"frequency_cm-1": 1091, "symmetry": "Bu (⊥ b)", "relative_intensity": 52, "raman_active": false, "kinetic_energy": "O 90%", "motion": "stretches P–O"}, {"frequency_cm-1": 1108, "symmetry": "Ag", "relative_intensity": null, "raman_active": true, "kinetic_energy": "O 100%", "motion": "stretches P–O"}, {"frequency_cm-1": 1249, "symmetry": "Bu (⊥ b)", "relative_intensity": 74, "raman_active": false, "kinetic_energy": "O 66%, P 34%", "motion": "stretches P–O"}, {"frequency_cm-1": 1320, "symmetry": "Ag", "relative_intensity": null, "raman_active": true, "kinetic_energy": "O 61%, P 39%", "motion": "stretches P–O"}]}}, "structure": {"cell": {"a": 7.655, "b": 4.846, "c": 8.036, "beta": 100.86}, "sites": [["Cu", "2a", 0, 0, 0], ["P", "2c", 0, 0, 0.5], ["P", "4i", 0.3156, 0, 0.3164], ["O", "4i", 0.2056, 0, 0.4593], ["O", "4i", 0.2182, 0, 0.1395], ["O", "8j", 0.0597, 0.2438, 0.6523]], "relaxed_in": "r²SCAN", "starting_structure": "a calculated one from the Open Quantum Materials Database"}, "ground_state": {"method": "r²SCAN", "program": "dft", "energy_above_hull_meV_per_atom": 77, "magnetic_order": "none"}, "notes_on_the_results": {"notes": ["The second strongest line, at 1021 cm⁻¹, is 83% as strong as the strongest, so a small error could make them change places. No line or strength counts as a value, since the structure is unstable.", "The Born charges, as means over directions and each element's atoms, are 0.88 for Cu, 4.19 for P and −1.68 for O. A line's dipole needn't follow from the mean Born charges, since their principal values run from 0.40 to 1.45 for Cu, from 3.56 to 5.48 for P and from −3.18 to −0.82 for O.", "An imaginary frequency means that in r²SCAN the crystal would distort along that vibration. Moving the atoms along the vibration at 60i cm⁻¹ would lower the space group to P-1.", "The remaining notes are on the crystal's structure and ground state.", "The crystal's relaxation moved far from the starting structure."]}, "run_times": {"this_property": ["r²SCAN DFPT Γ-point phonons, permittivity and Born charges with their ground state (12 atoms, 108 k-points, further k-points of its own for the field's response): 60 s on 16 vCPUs (Intel Xeon)."]}}